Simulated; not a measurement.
{"formula": "ScZr2Fe4Ge4", "space_group": "Immm", "property": "plasma frequency and Fermi velocity", "method": {"name": "r²SCAN", "program": "The DFT code and BoltzTraP2 26.3.1", "known_error": "In our tests on 28 metals, its plasma frequencies missed the measured ones by 13% in the median and were mostly too high, most of all in the magnets Fe and FeSn, at 1.7 and 2.6 times the measured."}, "notes": ["BoltzTraP2 interpolated the bands from 1305 irreducible k-points. The sums over the Fermi surface are at 300 K, without spin–orbit coupling. The plasma frequency is Drude's, unscreened. All electrons are taken to have one mean free path λ, which isn't calculated. Correlations that make electrons heavier are left out.", "These are the figures of the magnetic order that is given, and can change much with that order.", "The remaining notes are on the crystal's structure and ground state.", "r²SCAN puts the magnetic metals Cr, Fe and Co too low in energy beside many of their compounds, so one that has been made can seem unstable, most of all where that element is among its competing phases.", "r²SCAN can give a metal moments that are too large, or that the real one lacks, and can choose the wrong order."], "caution": "The crystal's structure or ground state is in some doubt; see the notes after the results.", "structure": {"cell": {"a": 4.007, "b": 6.645, "c": 13.027}, "sites": [["Sc", "2a", 0, 0, 0], ["Zr", "4j", 0.5, 0, 0.3725], ["Fe", "8l", 0, 0.3158, 0.3246], ["Ge", "4h", 0, 0.1959, 0.5], ["Ge", "4i", 0, 0, 0.2198]], "relaxed_in": "r²SCAN", "starting_structure": "a calculated one from the Open Quantum Materials Database"}, "values": {"plasma_frequency_eV": 1.65, "rms_fermi_velocity_1e5_m_per_s": 1.87, "resistivity_times_mean_free_path_1e-16_ohm_m2": 36.5, "lowest_plasma_frequency_eV": 1.37, "highest_plasma_frequency_eV": 1.94, "resistivity_times_mean_free_path_along_best_axis_1e-16_ohm_m2": 28.8, "resistivity_times_mean_free_path_along_worst_axis_1e-16_ohm_m2": 48.9}, "ground_state": {"method": "r²SCAN", "program": "dft", "energy_above_hull_meV_per_atom": 24, "magnetic_order": "antiferromagnetic"}, "notes_on_the_results": {"notes": ["The plasma frequency is 1.94 eV along a, 1.59 along b and 1.37 along c, with a root mean square of 1.65. On their own k-mesh, these sums have 0.47 states per eV and atom at the Fermi level.", "The resistivity times λ is 28.8 × 10⁻¹⁶ Ω m² along a, 37.0 along b and 48.9 along c, with a harmonic mean of 36.5.", "The remaining notes are on the crystal's structure and ground state.", "In its magnetic order, a distortion strains the crystal by up to 0.2% and shifts atoms by up to 0.02 Å, which is averaged out in the structure that is given."]}, "run_times": {"this_property": ["r²SCAN single point with band energies, 11 runs (22 atoms, 256 k-points, spin-polarised): from 70 s (bands at 68 k-points) to 3.4 min (bands at 320 k-points) on 16 vCPUs (AMD EPYC), summing to 24 min.", "BoltzTraP2, band interpolation and Boltzmann transport, 4 runs (22 atoms): from 5 s (16 bands, 68 irreducible k-points) to 16 s (18 bands, 1,305 irreducible k-points) on 4 vCPUs (AMD EPYC), summing to 33 s.", "Together these used 6.3 vCPU-hours."]}}